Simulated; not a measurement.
{"formula": "TeSe3O", "space_group": "P1", "property": "band gap under pressure", "method": {"name": "r²SCAN+rVV10, from cells of slightly less and more volume with the shape and atoms relaxed, at 0 K", "program": "dft", "known_error": "In our tests of r²SCAN on nine mostly stiff crystals without moments, the gap's dE/d ln V was on average 1.0 eV from the measured one and its dE/dP 7 meV per GPa, though a soft crystal's error per GPa can be many times that."}, "notes": ["The slopes leave out spin–orbit coupling, which can change them.", "The remaining notes are on the crystal's structure and ground state.", "The gap in r²SCAN+rVV10 is typically 20 to 30% too narrow, by our tests.", "With spin–orbit coupling a gap in r²SCAN+rVV10 is usually too narrow, so it needn't be nearer the real one than the gap without."], "caution": "Some of these results are doubtful; see the notes after them.", "structure": {"cell": {"a": 4.292, "b": 6.213, "c": 9.954, "alpha": 101.27, "beta": 98.02, "gamma": 95.71}, "sites": [["Te", "1a", 0, 0, 0], ["Te", "1a", 0.3267, 0.5529, 0.8576], ["Se", "1a", 0.1193, 0.5622, 0.3597], ["Se", "1a", 0.2708, 0.9002, 0.7171], ["Se", "1a", 0.2645, 0.2219, 0.4055], ["Se", "1a", 0.4219, 0.3339, 0.0748], ["Se", "1a", 0.8498, 0.7148, 0.5411], ["Se", "1a", 0.8767, 0.9728, 0.251], ["O", "1a", 0.3326, 0.8015, 0.0154], ["O", "1a", 0.7718, 0.6078, 0.887]], "relaxed_in": "r²SCAN+rVV10", "starting_structure": "a calculated one from the Alexandria database"}, "values": {"gap_slope_with_pressure_meV_per_GPa": null, "gap_slope_with_log_volume_eV": null, "least_direct_gap_slope_with_log_volume_eV": 1.33, "hydrostatic_bulk_modulus_GPa": 14.3}, "ground_state": {"method": "r²SCAN+rVV10", "program": "dft", "energy_above_hull_meV_per_atom": 111, "band_gap_eV": 1.36, "band_gap_with_spin_orbit_eV": 1.24, "magnetic_order": "none"}, "notes_on_the_results": {"notes": ["With 2% less and more volume (steps of 0.02 in ln V), and the shape and atoms relaxed, the pressure changes by +0.31 and −0.27 GPa, which is a bulk modulus of 14.3 GPa. Each 1% of volume changes a by 0.41%, b by 0.19% and c by 0.41%, and the angles too.", "The r²SCAN+rVV10 gap changes by −31 meV when squeezed and by +16 meV when stretched. Those make no single slope. The squeezed side alone gives a dE/d ln V of 1.55 eV and the stretched side 0.79, and neither counts as a result.", "The least direct gap changes by −26 meV when squeezed and by +27 meV when stretched, so its dE/d ln V is 1.33 eV and its dE/dP is −92.8 meV per GPa."]}, "run_times": {"this_property": ["r²SCAN+rVV10 relaxation in a fixed cell, 11 runs (10 atoms, 162 k-points): from 33 s (4 steps) to 90 s (9 steps) on 16 vCPUs (AMD EPYC), summing to 11 min.", "r²SCAN+rVV10 single point with band energies, 3 runs (10 atoms, 40 k-points): from 13 s (bands at 91 k-points) to 14 s (bands at 92 k-points) on 16 vCPUs (AMD EPYC), summing to 41 s.", "Together these used 3.1 vCPU-hours."]}}